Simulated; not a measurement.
{"subject": "A step of wet etching: the Si–O bond of Si(OSiH₃)(OH)F–OSiH₃, attacked in water by HF with H₃O⁺, with 3 further water molecules", "context": "The cluster is a free molecule that stands for one site of SiO₂, with no lattice to hold it. The etchant is met in acidified HF. Clusters and etchants are crossed systematically, so this needn't be a workable etch, and one step's rate isn't a film's etch rate.", "cluster_smiles": "O[Si:1](F)(O[SiH3])[O:2][SiH3]", "etchant_smiles": "[FH:3].[OH3+]", "numbered_atoms": "1 is the centre, 2 leaves it, and 3 or an atom like it attacks. Protons on N, O, S and halogens are free to move, so the names are of the starting forms.", "total_charge": 1, "method": {"search": "A learned potential (OrbMol-v2), with a correction for the solvent that we fitted to DFT, searched at random for the complexes, intermediates and saddles, with protons passing directly or by way of the other molecules. It kept only paths on which the named etchant breaks the named bond, though a water may bind the centre too, and which leave the cluster's other bonds whole. So an attack by another of the molecules, on another bond or on a capping group may be faster. Most of that search ran on a quicker network that we taught to copy the potential, which then refined the lowest. All structures are closed shells, so no path by way of radicals, or of the solid's own electrons and holes, was searched.", "structures_and_vibrations": "B3LYP-D4 in PySCF, in a C-PCM continuum of water with SMD's radii (but at least 2 Å for metals), then converged the lowest candidates, followed each saddle downhill to both its ends by relaxations in short steps, and gave the vibrations, by differences of its forces. Its basis is def2-SVP on H to F, and def2-TZVP on heavier atoms without the main groups' f functions, with diffuse functions on N, chalcogens and halogens. Every structure, vibration and energy here is from DFT or beyond. ", "energies": "Final energies are single points by PySCF, in the def2-TZVPD basis with density fitting, in SMD's continuum of water at 25 °C, with SMD18's radii for Br and I and at least 2 Å for each metal. Elements past Kr have def2's scalar-relativistic core potentials, and there is no other relativity, no spin–orbit coupling and no counterpoise correction. The second continuum is C-PCM, with 1.2 times the van der Waals radii (1.32 Å for H, and at least 2.4 Å for metals) and no surface tensions. The values in a vacuum are on the same structures. There most ions with two or more negative charges don't bind their last electrons, which only the basis holds in. CCSD(T) is a composite estimate of its basis limit in a vacuum, with ωB97M-V's solvation energy added: Hartree–Fock in quadruple zeta, MP2's correlation extrapolated from triple and quadruple zeta (both by PySCF), and Psi4's DLPNO-CCSD(T) less its local MP2 in triple zeta, with its normal cut-offs, but for a tight one on pairs and looser ones on triples. The bases are jun-cc-pV(n+d)Z for H, B to F and Al to Cl, cc-pwCVnZ for the d block, and aug-cc-pwCVnZ less its highest diffuse shell for the heavier p block, with core potentials from Cu on. The d block's outer cores and the heavier p block's d shells are correlated, and other cores are frozen. On 14 small reactions of ours, the local approximation was 0.014 eV (0.6% of their mean size) from canonical CCSD(T) on average, and at most 0.04 eV (3%), and bound every complex a little too weakly.", "charges_and_bond_orders": "Charges, Wiberg's bond orders (both in intrinsic atomic orbitals) and frontier levels are ωB97M-V's in SMD. Atoms are numbered by their lines in that point's own structure, and angles are in degrees.", "free_energies": "A free energy adds to each method's energy the zero-point and thermal terms of a rigid rotor and harmonic oscillator, with Grimme's free-rotor entropy for soft modes, at 1 mol/L. Each state is the lowest arrangement that was found for it, with no symmetry number or entropy of conformers, so values are for one bond. Changes of conformer and of hydrogen bonds, the moves of protons away from an intermediate's centre or within the reactants' and products' complexes, and a metal's uptake of water are all taken to be fast.", "barriers_and_rates": "The barrier is the largest rise in free energy along the path, from the separate reactants, their complex, or any intermediate that is reached before that rise's top. B3LYP-D4, with estimated thermal terms, judges which minima off the path are so reached. But where such a minimum seemed deep enough to raise the barrier, and its way in lay within about 30 kJ/mol of that top, ωB97M-V at 25 °C settles it for all methods. Every method's barrier is along the path that is lowest by ωB97M-V, which needn't be its own lowest. Rates are Eyring's, with no tunnelling or recrossing. The continuum is that of pure water at 25 °C at every temperature, which is a rough stand-in for a hot or concentrated bath, and its own entropy is counted in the energy. Bringing molecules together costs a gas's entropy here, so a barrier from the separate reactants probably grows too fast with temperature, by roughly 15 kJ/mol in 100 K, and these rates give no reliable activation energy."}, "known_errors": "These calculations missed their check against measurements, in every method. On 31 measured rates of molecules in water, ωB97M-V's barriers are 13 kJ/mol (17%) off on average, which is over a hundredfold in rate. It orders 49 of 53 clearly different pairs of molecules' rates rightly, but its differences are about as far off as the measured ones are large. Against 19 etch rates of Si, Ge and their compounds, each taken as one site's barrier, it's 27 kJ/mol (30%) off, and orders only 16 of 21 clear pairs rightly, so it doesn't predict selectivities. Its 22 activation energies are 30 kJ/mol (51%) too low on average. No molecule tested an oxidation, fluoride's attack on Si, or any bond of Si or Ge but Si–O, and nothing tested HfO₂, ZrO₂, a low-k film or any III–V compound but AlN. For Si–O bonds, ωB97M-V's barriers are 13 kJ/mol (19%) too high on average for four methylsiloxanes with H₃O⁺ and OH⁻, but 30 (30%) too low against six etch rates of silica. In our own tests, three new searches in place of the one, with an earlier and less thorough way of following them up, moved 102 barriers by 4 kJ/mol (6%) on average, 13 of them by over 10, and by at most 26. Converging and vibrating the structures again in a triple-zeta basis on every atom moved 21 smaller cases' barriers by 1.2 kJ/mol (1.4%) on average, and by at most 4. The forces leave out the grid's response. Adding it, on a finer grid, moved 34 structures' free energies by 0.3 kJ/mol on average (0.4% of a typical barrier), and by at most 3.", "separate_reactants": {"about": "The zero of every level is the cluster alone at 1 mol/L, and the etchant together with its waters at 1 mol/L, each in the continuum. That leaves out the coming together of HF and H₃O⁺ from a dilute bath, whose free energy is +21 kJ/mol by ωB97M-V at 1 mol/L, from three waters round each.", "cluster": {"centre": "Si2", "centre's_charge": 2.02, "centre's_neighbours": [{"atoms": "Si2–O6", "group": "O(Si), which leaves", "length_ang": 1.603, "bond_order": 0.75, "charge": -1.02, "hydrogen_bonds_accepted": 0}, {"atoms": "Si2–O1", "group": "OH", "length_ang": 1.622, "bond_order": 0.77, "charge": -0.91, "hydrogen_bonds_accepted": 0, "angle_from_the_leaving_atom": 109}, {"atoms": "Si2–F3", "group": "F", "length_ang": 1.608, "bond_order": 0.62, "charge": -0.58, "hydrogen_bonds_accepted": 0, "angle_from_the_leaving_atom": 107}, {"atoms": "Si2–O4", "group": "O(Si)", "length_ang": 1.606, "bond_order": 0.75, "charge": -1.02, "hydrogen_bonds_accepted": 0, "angle_from_the_leaving_atom": 113}], "highest_filled_eV": -11.228, "lowest_empty_eV": 0.647}, "etchant_with_its_waters": {"molecules": "HF + H₃O⁺ + 3 H₂O", "highest_filled_eV": -12.274, "imaginary_modes_counted_as_real_per_cm": ["30i"]}}, "mechanism": "associative: the centre takes a new group, and the bond breaks afterwards", "lowest_path_found": [{"point": "the reactants' complex", "molecules": "Si₃H₇O₃F + HF + H₃O⁺ + 3 H₂O", "free_energy_at_25_C_kJ_per_mol": {"ωB97M-V": 29.3, "PBE0-D3(BJ)": 26.7, "r²SCAN-D4": 28.1, "LC-ωPBE-D3(BJ)": 29.8, "CCSD(T)": 32.2, "ωB97M-V in C-PCM": 38.7}, "energy_without_thermal_terms_by_ωB97M-V_kJ_per_mol": -41.4, "centre": "Si2", "centre's_charge": 2.01, "centre's_neighbours": [{"atoms": "Si2–O6", "group": "O(Si), which leaves", "length_ang": 1.619, "bond_order": 0.73, "charge": -1.01, "hydrogen_bonds_accepted": 1}, {"atoms": "Si2–O1", "group": "OH", "length_ang": 1.624, "bond_order": 0.76, "charge": -0.89, "hydrogen_bonds_accepted": 1, "angle_from_the_leaving_atom": 112}, {"atoms": "Si2–F3", "group": "F", "length_ang": 1.604, "bond_order": 0.64, "charge": -0.58, "hydrogen_bonds_accepted": 0, "angle_from_the_leaving_atom": 109}, {"atoms": "Si2–O4", "group": "O(Si)", "length_ang": 1.592, "bond_order": 0.77, "charge": -1.01, "hydrogen_bonds_accepted": 0, "angle_from_the_leaving_atom": 110}]}, {"point": "saddle 1", "what": "Between the two ends of its descents, Si2–F8 forms and H20 moves from F8 to O11.", "unstable_mode_per_cm": "198i", "that_mode_mostly_changes": ["Si2–F8", "F8–H20"], "free_energy_at_25_C_kJ_per_mol": {"ωB97M-V": 52.8, "PBE0-D3(BJ)": 59.9, "r²SCAN-D4": 52.4, "LC-ωPBE-D3(BJ)": 58.9, "CCSD(T)": 62.4, "ωB97M-V in C-PCM": 69.6}, "energy_without_thermal_terms_by_ωB97M-V_kJ_per_mol": -24.6, "centre": "Si2", "centre's_charge": 1.96, "centre's_neighbours": [{"atoms": "Si2–O6", "group": "O(Si), which leaves", "length_ang": 1.616, "bond_order": 0.75, "charge": -1.01, "hydrogen_bonds_accepted": 0}, {"atoms": "Si2–O1", "group": "OH", "length_ang": 1.659, "bond_order": 0.7, "charge": -0.85, "hydrogen_bonds_accepted": 1, "angle_from_the_leaving_atom": 118}, {"atoms": "Si2–F3", "group": "F", "length_ang": 1.649, "bond_order": 0.55, "charge": -0.6, "hydrogen_bonds_accepted": 1, "angle_from_the_leaving_atom": 100}, {"atoms": "Si2–O4", "group": "O(Si)", "length_ang": 1.622, "bond_order": 0.74, "charge": -1.01, "hydrogen_bonds_accepted": 0, "angle_from_the_leaving_atom": 118}, {"atoms": "Si2–F8", "group": "F", "length_ang": 2.192, "bond_order": 0.2, "charge": -0.59, "hydrogen_bonds_accepted": 1, "angle_from_the_leaving_atom": 84}], "other_changing_bonds": [{"atoms": "F8–H20", "length_ang": 1.258, "bond_order": 0.31}, {"atoms": "O11–H20", "length_ang": 1.113, "bond_order": 0.52}]}, {"point": "intermediate 1", "what": "an adduct", "molecules": "Si₃H₇O₃F₂⁻ + 2 H₃O⁺ + 2 H₂O", "free_energy_at_25_C_kJ_per_mol": {"ωB97M-V": 37.9, "PBE0-D3(BJ)": 44.4, "r²SCAN-D4": 35.6, "LC-ωPBE-D3(BJ)": 44.1, "CCSD(T)": 44.4, "ωB97M-V in C-PCM": 50.9}, "energy_without_thermal_terms_by_ωB97M-V_kJ_per_mol": -43.4, "centre": "Si2", "centre's_charge": 1.96, "centre's_neighbours": [{"atoms": "Si2–O6", "group": "O(Si), which leaves", "length_ang": 1.687, "bond_order": 0.64, "charge": -0.98, "hydrogen_bonds_accepted": 1}, {"atoms": "Si2–O1", "group": "OH", "length_ang": 1.695, "bond_order": 0.64, "charge": -0.82, "hydrogen_bonds_accepted": 1, "angle_from_the_leaving_atom": 118}, {"atoms": "Si2–F3", "group": "F", "length_ang": 1.706, "bond_order": 0.5, "charge": -0.63, "hydrogen_bonds_accepted": 0, "angle_from_the_leaving_atom": 91}, {"atoms": "Si2–O4", "group": "O(Si)", "length_ang": 1.652, "bond_order": 0.7, "charge": -1.02, "hydrogen_bonds_accepted": 0, "angle_from_the_leaving_atom": 119}, {"atoms": "Si2–F8", "group": "F", "length_ang": 1.717, "bond_order": 0.47, "charge": -0.62, "hydrogen_bonds_accepted": 1, "angle_from_the_leaving_atom": 90}]}, {"point": "saddle 2", "what": "Between the two ends of its descents, H25 moves from O10 to O6.", "unstable_mode_per_cm": "432i", "that_mode_mostly_changes": ["O6–H25", "O10–H25"], "free_energy_at_25_C_kJ_per_mol": {"ωB97M-V": 41.8, "PBE0-D3(BJ)": 44.6, "r²SCAN-D4": 37.4, "LC-ωPBE-D3(BJ)": 43.0, "CCSD(T)": 47.8, "ωB97M-V in C-PCM": 47.3}, "energy_without_thermal_terms_by_ωB97M-V_kJ_per_mol": -26.9, "centre": "Si2", "centre's_charge": 1.97, "centre's_neighbours": [{"atoms": "Si2–O6", "group": "O(Si), which leaves", "length_ang": 1.805, "bond_order": 0.47, "charge": -0.92, "hydrogen_bonds_accepted": 1}, {"atoms": "Si2–O1", "group": "OH", "length_ang": 1.68, "bond_order": 0.66, "charge": -0.84, "hydrogen_bonds_accepted": 1, "angle_from_the_leaving_atom": 88}, {"atoms": "Si2–F3", "group": "F", "length_ang": 1.633, "bond_order": 0.6, "charge": -0.59, "hydrogen_bonds_accepted": 0, "angle_from_the_leaving_atom": 89}, {"atoms": "Si2–O4", "group": "O(Si)", "length_ang": 1.649, "bond_order": 0.68, "charge": -1.01, "hydrogen_bonds_accepted": 0, "angle_from_the_leaving_atom": 89}, {"atoms": "Si2–F8", "group": "F", "length_ang": 1.696, "bond_order": 0.53, "charge": -0.63, "hydrogen_bonds_accepted": 0, "angle_from_the_leaving_atom": 178}], "other_changing_bonds": [{"atoms": "O6–H25", "length_ang": 1.235, "bond_order": 0.38}, {"atoms": "O10–H25", "length_ang": 1.181, "bond_order": 0.44}]}, {"point": "intermediate 2", "what": "an adduct", "molecules": "Si₃H₈O₃F₂ + H₃O⁺ + 3 H₂O", "free_energy_at_25_C_kJ_per_mol": {"ωB97M-V": 30.1, "PBE0-D3(BJ)": 36.0, "r²SCAN-D4": 33.9, "LC-ωPBE-D3(BJ)": 33.4, "CCSD(T)": 34.0, "ωB97M-V in C-PCM": 33.9}, "energy_without_thermal_terms_by_ωB97M-V_kJ_per_mol": -42.9, "centre": "Si2", "centre's_charge": 1.99, "centre's_neighbours": [{"atoms": "Si2–O6", "group": "OH(Si), which leaves", "length_ang": 1.863, "bond_order": 0.41, "charge": -0.85, "hydrogen_bonds_accepted": 0}, {"atoms": "Si2–O1", "group": "OH", "length_ang": 1.668, "bond_order": 0.68, "charge": -0.85, "hydrogen_bonds_accepted": 1, "angle_from_the_leaving_atom": 87}, {"atoms": "Si2–F3", "group": "F", "length_ang": 1.68, "bond_order": 0.54, "charge": -0.62, "hydrogen_bonds_accepted": 0, "angle_from_the_leaving_atom": 179}, {"atoms": "Si2–O4", "group": "O(Si)", "length_ang": 1.642, "bond_order": 0.69, "charge": -1.01, "hydrogen_bonds_accepted": 0, "angle_from_the_leaving_atom": 86}, {"atoms": "Si2–F8", "group": "F", "length_ang": 1.625, "bond_order": 0.61, "charge": -0.59, "hydrogen_bonds_accepted": 0, "angle_from_the_leaving_atom": 88}], "imaginary_modes_counted_as_real_per_cm": ["96i"]}, {"point": "saddle 3", "what": "Between the two ends of its descents, Si2–O6 breaks.", "unstable_mode_per_cm": "147i", "that_mode_mostly_changes": ["Si2–O6"], "free_energy_at_25_C_kJ_per_mol": {"ωB97M-V": 38.1, "PBE0-D3(BJ)": 47.9, "r²SCAN-D4": 43.8, "LC-ωPBE-D3(BJ)": 48.1, "CCSD(T)": 41.2, "ωB97M-V in C-PCM": 42.2}, "energy_without_thermal_terms_by_ωB97M-V_kJ_per_mol": -37.6, "centre": "Si2", "centre's_charge": 2.0, "centre's_neighbours": [{"atoms": "Si2–O6", "group": "OH(Si), which leaves", "length_ang": 2.241, "bond_order": 0.22, "charge": -0.86, "hydrogen_bonds_accepted": 0}, {"atoms": "Si2–O1", "group": "OH", "length_ang": 1.625, "bond_order": 0.77, "charge": -0.89, "hydrogen_bonds_accepted": 1, "angle_from_the_leaving_atom": 85}, {"atoms": "Si2–F3", "group": "F", "length_ang": 1.609, "bond_order": 0.63, "charge": -0.58, "hydrogen_bonds_accepted": 0, "angle_from_the_leaving_atom": 80}, {"atoms": "Si2–O4", "group": "O(Si)", "length_ang": 1.619, "bond_order": 0.72, "charge": -1.01, "hydrogen_bonds_accepted": 0, "angle_from_the_leaving_atom": 81}, {"atoms": "Si2–F8", "group": "F", "length_ang": 1.639, "bond_order": 0.58, "charge": -0.61, "hydrogen_bonds_accepted": 0, "angle_from_the_leaving_atom": 177}]}, {"point": "the products' complex", "molecules": "Si₂H₄O₂F₂ + SiH₄O + H₃O⁺ + 3 H₂O", "free_energy_at_25_C_kJ_per_mol": {"ωB97M-V": 23.6, "PBE0-D3(BJ)": 24.6, "r²SCAN-D4": 24.6, "LC-ωPBE-D3(BJ)": 30.2, "CCSD(T)": 22.7, "ωB97M-V in C-PCM": 27.8}, "energy_without_thermal_terms_by_ωB97M-V_kJ_per_mol": -49.2, "centre": "Si2", "centre's_charge": 2.07, "centre's_neighbours": [{"atoms": "Si2–O6", "group": "OH(Si), which leaves", "length_ang": 3.666, "bond_order": 0, "charge": -0.89, "hydrogen_bonds_accepted": 1}, {"atoms": "Si2–O1", "group": "OH", "length_ang": 1.606, "bond_order": 0.8, "charge": -0.91, "hydrogen_bonds_accepted": 1}, {"atoms": "Si2–F3", "group": "F", "length_ang": 1.598, "bond_order": 0.64, "charge": -0.57, "hydrogen_bonds_accepted": 0}, {"atoms": "Si2–O4", "group": "O(Si)", "length_ang": 1.591, "bond_order": 0.77, "charge": -1.02, "hydrogen_bonds_accepted": 0}, {"atoms": "Si2–F8", "group": "F", "length_ang": 1.597, "bond_order": 0.64, "charge": -0.57, "hydrogen_bonds_accepted": 0}]}], "barrier": {"at_25_C_kJ_per_mol": {"ωB97M-V": 52.8, "PBE0-D3(BJ)": 59.9, "r²SCAN-D4": 52.4, "LC-ωPBE-D3(BJ)": 58.9, "CCSD(T)": 62.4, "ωB97M-V in C-PCM": 69.6}, "range_over_the_methods_kJ_per_mol": 17.2, "that_range_as_percent_of_ωB97M-V's_barrier": 33, "by_ωB97M-V_it_runs": "from the separate reactants to saddle 1", "its_parts_by_ωB97M-V_kJ_per_mol": {"energy_in_a_vacuum": 1.0, "the_continuum": -25.6, "zero_point_energy": 17.4, "thermal_enthalpy": -2.5, "minus_T_times_entropy": 62.6}, "the_same_rise_by_the_structures'_B3LYP-D4_kJ_per_mol": 61.4}, "rates": [{"celsius": 25, "barrier_by_ωB97M-V_kJ_per_mol": 52.8, "log10_of_the_rate_per_second_with_1_mol_per_L_of_etchant_with_its_parts_together": {"ωB97M-V": 3.5, "PBE0-D3(BJ)": 2.3, "r²SCAN-D4": 3.6, "LC-ωPBE-D3(BJ)": 2.5, "CCSD(T)": 1.9, "ωB97M-V in C-PCM": 0.6}}, {"celsius": 80, "barrier_by_ωB97M-V_kJ_per_mol": 64.2, "log10_of_the_rate_per_second_with_1_mol_per_L_of_etchant_with_its_parts_together": {"ωB97M-V": 3.4, "PBE0-D3(BJ)": 2.3, "r²SCAN-D4": 3.4, "LC-ωPBE-D3(BJ)": 2.5, "CCSD(T)": 2.0, "ωB97M-V in C-PCM": 0.9}}], "net_reaction": {"about": "That bond's reaction with the neutral reagent, between separate molecules in the continuum with no explicit water, each at 1 mol/L but for water, which is pure. Against eight measured equilibria, ωB97M-V's net reactions are 28 kJ/mol (109%) too favourable for the four in which HF replaces a borate's OH, and 6 (47%) off on average for the rest. Against the NBS tables (Wagman et al., J. Phys. Chem. Ref. Data 11, Suppl. 2, 1982), ωB97M-V in SMD hydrates a lone HF 14 kJ/mol (43%) too weakly, and a water 4 kJ/mol (16%) too strongly, which by itself makes the side with HF too high.", "smiles": "F + O[Si](F)(O[SiH3])O[SiH3] >> O[SiH3] + O[Si](F)(F)O[SiH3]", "free_energy_at_25_C_kJ_per_mol": {"ωB97M-V": -22.4, "PBE0-D3(BJ)": -20.1, "r²SCAN-D4": -25.7, "LC-ωPBE-D3(BJ)": -18.1, "CCSD(T)": -21.5, "ωB97M-V in C-PCM": -19.5}, "energy_without_thermal_terms_by_ωB97M-V_kJ_per_mol": -17.9}, "other_saddles_or_held_points": {"about": "These are the structures' own B3LYP-D4 energies, with no thermal terms, above the reactants' complex. None is on the paths above.", "list": [{"between": ["intermediate 1", "an adduct"], "is_a_saddle": true, "energy_kJ_per_mol": 24.4, "changing_bonds_ang": ["O–H 1.18", "O–H 1.23"]}, {"between": ["intermediate 2", "an adduct"], "is_a_saddle": true, "energy_kJ_per_mol": 33.2, "changing_bonds_ang": ["O–H 1.14", "O–H 1.08", "O–H 1.28", "O–H 1.39"]}, {"between": ["an adduct", "an adduct"], "is_a_saddle": true, "energy_kJ_per_mol": 33.6, "changing_bonds_ang": ["O–H 1.16", "O–H 1.26"]}, {"between": ["the reactants' complex", "an adduct"], "is_a_saddle": true, "energy_kJ_per_mol": 52.9, "changing_bonds_ang": ["O–H 1.47", "Si–F 2.23", "F–H 1.25", "O–H 1.11", "O–H 1.03", "O–H 1.05", "O–H 1.53"]}]}, "starts_in_the_search": 9845, "series": ["Si(OSiH₃)–OSiH₃, with OH or F on the centre, in which what changes is the number of F groups on the centre", "Si(OSiH₃)(OH)F–OSiH₃ with each etchant"], "structures_ang": {"the separate cluster": ["O -0.036 1.935 1.683", "Si -0.696 0.693 0.876", "F -2.232 0.541 1.327", "O 0.033 -0.699 1.204", "Si 0.593 -2.206 0.819", "O -0.705 1.048 -0.687", "Si 0.006 1.162 -2.175", "H 0.151 1.854 2.631", "H -0.295 -3.216 1.436", "H 1.966 -2.336 1.355", "H 0.599 -2.362 -0.654", "H 0.377 2.574 -2.418", "H -0.974 0.709 -3.186", "H 1.213 0.304 -2.208"], "the reactants' complex": ["O -1.561 -0.427 -0.922", "Si -1.318 0.968 -0.127", "F -2.703 1.773 -0.211", "O -0.976 0.739 1.412", "Si -0.766 0.392 3.006", "O -0.158 1.862 -0.818", "Si 0.250 2.711 -2.196", "F 0.465 -2.536 1.556", "O 1.969 -1.289 -0.113", "O 2.319 1.133 0.560", "O 0.561 -1.281 -2.328", "O -1.727 -2.662 0.640", "H -0.837 -0.761 -1.518", "H 0.680 0.214 3.265", "H -1.511 -0.841 3.341", "H -1.285 1.527 3.803", "H 1.373 3.600 -1.833", "H -0.922 3.490 -2.650", "H 0.665 1.745 -3.239", "H 1.389 -1.760 0.560", "H 2.109 -0.306 0.191", "H 1.502 1.597 0.296", "H 1.469 -1.284 -0.993", "H -1.814 -1.862 0.063", "H 2.388 1.253 1.521", "H 0.498 -2.151 -2.756", "H 0.873 -0.669 -3.017", "H -0.521 -2.600 1.177", "H -2.407 -2.573 1.329"], "saddle 1": ["O -1.161 -0.125 -1.359", "Si -1.346 0.431 0.193", "F -1.787 1.951 -0.270", "O -0.024 0.841 1.038", "Si 0.915 0.372 2.312", "O -2.671 -0.004 1.009", "Si -3.356 -1.293 1.790", "F -0.696 -1.613 0.649", "O 0.315 3.351 -1.719", "O 0.817 1.031 -2.638", "O 1.261 -2.397 -0.433", "O 2.646 -0.321 -1.330", "H -1.051 -1.084 -1.454", "H 0.082 -0.247 3.369", "H 1.957 -0.579 1.864", "H 1.563 1.594 2.840", "H -3.538 -2.432 0.861", "H -2.540 -1.700 2.955", "H -4.682 -0.828 2.258", "H 0.352 -2.038 0.097", "H 0.720 2.004 -2.291", "H -0.438 3.143 -1.132", "H 0.996 3.727 -1.137", "H 0.007 0.553 -2.270", "H 1.599 0.593 -2.169", "H 1.819 -2.892 0.193", "H 1.804 -1.611 -0.756", "H 3.040 0.178 -0.593", "H 3.398 -0.606 -1.878"], "intermediate 1": ["O 1.719 1.344 -0.021", "Si 0.275 1.212 -0.898", "F 1.120 1.584 -2.332", "O -0.742 2.494 -1.131", "Si -2.037 3.122 -0.325", "O -0.154 -0.299 -1.514", "Si -0.064 -0.840 -3.095", "F -0.480 0.823 0.595", "O 2.264 0.098 2.054", "O 1.655 -2.395 1.582", "O -2.247 -0.971 1.683", "O -0.594 -2.213 0.213", "H 2.511 1.548 -0.543", "H -3.121 2.118 -0.190", "H -2.531 4.265 -1.130", "H -1.646 3.609 1.020", "H -0.764 -2.145 -3.094", "H 1.341 -1.038 -3.514", "H -0.754 0.099 -4.005", "H -2.174 -1.119 2.640", "H 2.013 0.651 1.179", "H -0.423 -1.474 -0.461", "H 1.725 0.426 2.797", "H 2.366 -2.830 1.079", "H 1.554 -2.922 2.394", "H 2.026 -0.879 1.903", "H -1.805 -0.115 1.514", "H -1.296 -1.823 0.869", "H 0.263 -2.334 0.731"], "saddle 2": ["O 0.706 -1.075 -0.152", "Si 1.049 0.262 -1.111", "F 0.034 0.580 -2.349", "O 2.275 1.306 -0.759", "Si 3.884 1.473 -1.091", "O -0.027 1.228 -0.031", "Si 0.477 2.400 1.058", "F 2.021 -0.679 -2.133", "O -0.459 -1.156 2.090", "O -2.393 0.757 -0.153", "O -2.549 -2.429 1.628", "O -2.681 -1.720 -1.010", "H -1.341 -1.734 1.940", "H 4.099 1.684 -2.542", "H 4.637 0.277 -0.644", "H 4.352 2.662 -0.342", "H -0.744 2.742 1.825", "H 0.972 3.608 0.365", "H 1.502 1.859 1.975", "H -2.536 -0.166 -0.526", "H -3.468 -1.914 -1.545", "H 0.108 -1.611 2.737", "H 0.047 -1.118 1.188", "H -2.815 1.381 -0.768", "H -1.236 0.988 -0.103", "H -2.667 -2.302 0.655", "H -2.450 -3.385 1.763", "H 1.125 -1.907 -0.423", "H -1.923 -2.012 -1.544"], "intermediate 2": ["O 1.785 -0.411 0.665", "Si 1.689 1.118 0.004", "F 3.307 1.126 -0.447", "O 1.127 1.403 -1.512", "Si 1.719 1.582 -3.047", "O -0.101 1.108 0.521", "Si -1.436 1.339 -0.502", "F 1.906 2.374 1.012", "O -0.535 0.716 2.950", "O -0.035 -2.237 0.808", "O -0.907 -2.696 -1.553", "O -1.980 -1.543 2.408", "H 2.664 -0.821 0.636", "H 0.548 1.784 -3.930", "H 2.614 2.761 -3.119", "H 2.456 0.365 -3.458", "H -1.478 0.285 -1.532", "H -2.593 1.208 0.410", "H -1.398 2.688 -1.095", "H -1.047 1.427 3.367", "H -0.384 -2.399 -0.146", "H -1.128 -0.074 2.936", "H -0.289 0.979 1.551", "H 0.653 -1.488 0.777", "H -0.807 -1.967 1.405", "H -0.261 -3.186 -2.089", "H -1.077 -1.878 -2.049", "H -2.196 -2.223 3.069", "H -2.818 -1.340 1.960"], "saddle 3": ["O -0.719 1.160 0.805", "Si -1.625 0.293 -0.228", "F -1.330 0.503 -1.796", "O -2.250 -1.138 0.199", "Si -3.662 -1.892 0.628", "O 0.203 -0.985 -0.441", "Si 0.231 -2.620 -0.078", "F -2.968 1.231 -0.170", "O 0.510 3.424 -0.294", "O 2.546 1.909 -0.217", "O 2.081 0.105 -2.051", "O 1.758 0.566 1.879", "H 0.134 0.805 1.147", "H -3.316 -3.292 0.956", "H -4.611 -1.851 -0.508", "H -4.252 -1.218 1.806", "H -0.710 -3.377 -0.932", "H -0.108 -2.792 1.349", "H 1.615 -3.088 -0.334", "H 2.836 -0.460 -2.288", "H 1.770 2.596 -0.279", "H 2.094 -0.341 1.970", "H 0.566 4.219 0.260", "H 2.425 1.258 -0.981", "H 2.354 1.379 0.624", "H -0.099 2.811 0.174", "H 1.721 0.429 -2.893", "H 1.908 0.988 2.741", "H 0.901 -0.622 -1.047"], "the products' complex": ["O -1.670 1.310 1.159", "Si -2.345 0.298 0.109", "F -2.664 -1.108 0.800", "O -1.496 0.059 -1.215", "Si -1.150 -0.466 -2.745", "O 0.723 -1.600 0.761", "Si 0.102 -3.092 0.391", "F -3.767 0.914 -0.273", "O 0.016 3.358 0.123", "O 1.907 1.861 0.937", "O 2.412 -0.074 -0.756", "O 0.428 0.394 2.484", "H -0.928 0.994 1.753", "H -1.385 0.654 -3.683", "H -2.023 -1.612 -3.082", "H 0.272 -0.870 -2.771", "H 1.194 -4.068 0.149", "H -0.753 -3.028 -0.820", "H -0.700 -3.504 1.563", "H 3.340 -0.360 -0.787", "H 1.195 2.500 0.539", "H 0.543 -0.483 2.031", "H -0.064 3.434 -0.842", "H 2.148 1.181 0.227", "H 1.417 1.334 1.654", "H -0.736 2.794 0.405", "H 2.150 0.061 -1.682", "H 0.503 0.253 3.440", "H 1.329 -1.136 0.132"]}, "run_times": ["search by a learned potential (OrbMol-v2) plus a model of solvation (29 atoms): 1,110 s on 32 vCPUs (AMD EPYC).", "convergence of saddles, with the descents to their ends, by B3LYP-D4 in C-PCM water, in PySCF, 10 runs (29 atoms): 458 to 1,448 s each on 8 vCPUs (AMD EPYC).", "relaxation of the lowest candidates by B3LYP-D4 in C-PCM water, in PySCF, 6 runs (29 atoms): 369 to 924 s each on 8 vCPUs (AMD EPYC).", "vibrations by B3LYP-D4 in C-PCM water, in PySCF, 7 runs (29 atoms): 617 to 766 s each on 32 vCPUs (AMD EPYC, Intel Xeon).", "search by a learned potential (OrbMol-v2) plus a model of solvation, 2 runs (14 to 15 atoms): 109 to 392 s each on 16 vCPUs (AMD EPYC).", "relaxation of the lowest candidates by B3LYP-D4 in C-PCM water, in PySCF, 5 runs (2 to 15 atoms): 12 to 327 s each on 4 vCPUs (AMD EPYC, Intel Xeon).", "vibrations by B3LYP-D4 in C-PCM water, in PySCF (14 atoms): 130 s on 16 vCPUs (AMD EPYC).", "vibrations by B3LYP-D4 in C-PCM water, in PySCF, 4 runs (2 to 15 atoms): 7 to 311 s each on 4 vCPUs (AMD EPYC, Intel Xeon).", "search by a learned potential (OrbMol-v2) plus a model of solvation, 3 runs (2 to 10 atoms): 11 to 237 s each on 4 vCPUs (AMD EPYC, Intel Xeon).", "def2-TZVPD single points in PySCF, in four functionals in SMD water, and in ωB97M-V also in C-PCM and a vacuum, 7 runs (29 atoms): 553 to 662 s each on 8 vCPUs (AMD EPYC, Intel Xeon).", "def2-TZVPD single points in PySCF, in four functionals in SMD water, and in ωB97M-V also in C-PCM and a vacuum, 5 runs (2 to 15 atoms): 11 to 255 s each on 4 vCPUs (AMD EPYC, Intel Xeon)."]}